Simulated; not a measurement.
{"formula": "TlOsO3", "space_group": "R-3", "property": "one free layer's structure and bands, and the energy to peel it off the crystal", "method": {"name": "r²SCAN+rVV10, with HSE06 for the gap that is marked so", "program": "dft", "known_error": "Layers with moments or a Hubbard U are all but untested against measurement, and in our tests of r²SCAN+rVV10 on others its exfoliation energies lay within the wide scatter of measurements for three crystals and 35% under the one measurement for a fourth, the gaps of 11 monolayers were on average a fifth narrower than tunnelling spectra give on a substrate (which itself narrows them), and the ionisation energies of three dichalcogenides were within 0.15 eV of the usual values on a substrate, so that with the narrow gaps their affinities came out 0.4 to 0.6 eV too large, while wide-gap BN's ionisation energy was 1.5 eV too small. Those tests were all without HSE06."}, "notes": ["The layer's other figures leave out spin–orbit coupling.", "The free layer keeps the order of spins that it has within the crystal, and no other was tried.", "The layer was relaxed with about 14 Å of vacuum between its images, keeping its symmetry, and wasn't tested for distortions or unstable vibrations. Its cell is converged to about 0.3% by its stress, with any steps made between relaxations in fixed cells.", "The space group and the ground state are the bulk crystal's, as are the sizes of the errors in the later notes, though their warnings about the method hold for the layer too.", "The remaining notes are on the crystal's structure and ground state.", "The crystal lies 50 meV per atom above another structure of this formula, one built by analogy with a form of TlNbO₃, in space group Cc.", "Without a U, the gap in r²SCAN+rVV10 of a compound with moments on an open d shell can be several times too narrow.", "With spin–orbit coupling a gap in r²SCAN+rVV10 is usually too narrow, so it needn't be nearer the real one than the gap without.", "The magnetic orders were compared without spin–orbit coupling, which is strong on Os, and can change which is lowest.", "r²SCAN+rVV10 can choose the wrong magnetic order, or give one to a crystal that really has none."], "caution": "Some of these results are doubtful; see the notes after them.", "structure": {"free_layer": {"layer_group_in_its_standard_setting": "p-31m", "cell": {"a": 5.281, "b": 5.281, "gamma": 120.0}, "columns": ["element", "x", "y", "height_Å", "moment_within_its_sphere_μB"], "atoms": [["Tl", 0.0, 0.0, -2.529, 0.0], ["Tl", 0.0, 0.0, 2.529, 0.0], ["Os", 0.3333, 0.6667, 0.0, 1.16], ["Os", 0.6667, 0.3333, 0.0, -1.16], ["O", 0.0, 0.379, -1.045, 0.0], ["O", 0.379, 0.0, -1.045, 0.0], ["O", 0.621, 0.621, -1.045, 0.0], ["O", 0.0, 0.621, 1.045, 0.0], ["O", 0.379, 0.379, 1.045, 0.0], ["O", 0.621, 0.0, 1.045, 0.0]], "relaxed_in": "r²SCAN+rVV10"}, "bulk_crystal": {"cell": {"a": 5.313, "c": 19.95}, "sites": [["Tl", "6c", 0, 0, 0.1259], ["Os", "6c", 0, 0, 0.3334], ["O", "18f", 0, 0.3821, 0.9477]], "relaxed_in": "r²SCAN+rVV10", "starting_structure": "a calculated one, made by putting other elements into a structure from the Materials Project or the Crystallography Open Database and relaxing it with the learned potential PET-OMat"}}, "values": {"exfoliation_energy_meV_per_Å2": 19.8, "exfoliation_energy_meV_per_atom": 48, "layer_band_gap_eV": 1.29, "layer_gap_is_direct": true, "layer_valence_top_at": "K", "layer_conduction_bottom_at": "K", "layer_band_gap_hse06_eV": 2.51, "layer_band_gap_with_spin_orbit_eV": 0.93, "layer_ionisation_energy_eV": 4.48, "layer_electron_affinity_eV": 3.19, "layer_magnetic_order": "antiferromagnetic", "layer_thickness_between_outermost_nuclei_Å": 5.06, "layer_strain_when_freed_percent": -0.6, "layer_spacing_in_the_crystal_Å": 6.65, "shortest_contact_between_layers_Å": 3.47}, "ground_state": {"method": "r²SCAN+rVV10", "program": "dft", "energy_above_hull_meV_per_atom": 50, "magnetic_order": "antiferromagnetic"}, "notes_on_the_results": {"notes": ["Where the edges lie is less sure than the gap, since other valleys may come close.", "In HSE06, by the DFT code, at the same positions and without spin–orbit coupling, the layer's gap is 2.51 eV. The crystal's gap in HSE06 is 1.97 eV.", "In the DFT code's r²SCAN+rVV10, the layer's gap is 0.93 eV with spin–orbit coupling and 1.29 eV without. The run with the coupling was started with the spins along the layer's normal.", "The shortest contact between the crystal's layers is Tl–Tl, which may be partly a chemical bond, unlike those in the van der Waals crystals of our tests."]}, "run_times": {"this_property": ["r²SCAN+rVV10 single point, 3 runs (10 atoms, spin-polarised): from 19 s (25 k-points, cell with vacuum) to 37 s (100 k-points) on 4 vCPUs (Intel Xeon), summing to 75 s.", "r²SCAN+rVV10 single point (10 atoms, 100 k-points, spin-polarised): 13 s on 16 vCPUs (Intel Xeon).", "r²SCAN+rVV10 relaxation in a fixed cell, 3 runs (10 atoms, 25 k-points, spin-polarised, cell with vacuum): from 10 s (4 steps) to 12 s (5 steps) on 16 vCPUs (Intel Xeon), summing to 34 s.", "r²SCAN+rVV10 single point with band energies, 4 runs (10 atoms, 25 k-points, spin-polarised, cell with vacuum): from 12 s (bands at 13 k-points) to 27 s (bands at 39 k-points) on 16 vCPUs (Intel Xeon), summing to 80 s.", "r²SCAN+rVV10 single point with band energies (10 atoms, 16 k-points, bands at 9 k-points, spin-polarised, cell with vacuum): 26 s on 4 vCPUs (Intel Xeon).", "HSE06 single point with band energies, 2 runs (10 atoms, spin-polarised): 48 s (50 k-points, bands at 7 k-points) and 1.9 min (32 k-points, bands at 2 k-points, cell with vacuum) on 16 vCPUs (Intel Xeon).", "r²SCAN+rVV10+SOC single point with band energies, 2 runs (10 atoms, 16 k-points, cell with vacuum): 20 s (bands at 9 k-points) and 24 s (with a search for the band edges over many further k-points) on 16 vCPUs (Intel Xeon).", "Together these used 95 vCPU-minutes."]}}